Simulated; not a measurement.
{"formula": "Ba2Ge2Te5", "space_group": "Pna2_1", "property": "self-trapping of a carrier as a small polaron", "of": {"carrier": "electron"}, "method": {"name": "r²SCAN+rVV10 supercell at one k-point, searched from several distortions in PBEsol, with the carrier's self-interaction avoided by taking its energy from an orbital of the distorted, neutral cell and its forces from a run with a twentieth of it, and corrected for the cell's size", "program": "VASP 6.6.1, with our DFT code for the permittivities, and pydefect 0.10.1 for the correction", "known_error": "In 34 cases in oxides and halides, of which only three were free holes, it agreed with measurement on whether a carrier traps itself."}, "notes": ["A starting distortion around a single atom was calculated for Ge, and for no other element.", "Only a few of the crystal's bonds and sites were distorted, so a trap elsewhere isn't ruled out.", "The values leave out spin–orbit coupling.", "The remaining notes are on the crystal's structure and ground state.", "Without spin–orbit coupling, a narrow gap in r²SCAN+rVV10 of a compound of Sb, Te, Hg or Tl can be too wide as well as too narrow."], "structure": {"cell": {"a": 13.426, "b": 9.211, "c": 9.993}, "sites": [["Ba", "4a", 0.1658, 0.1044, 0], ["Ba", "4a", 0.181, 0.0613, 0.4829], ["Ge", "4a", 0.0223, 0.3213, 0.6901], ["Ge", "4a", 0.0634, 0.5246, 0.3563], ["Te", "4a", 0.0044, 0.9545, 0.2382], ["Te", "4a", 0.0551, 0.6774, 0.9483], ["Te", "4a", 0.0811, 0.7013, 0.5549], ["Te", "4a", 0.2116, 0.3766, 0.2624], ["Te", "4a", 0.2151, 0.3441, 0.7178]], "relaxed_in": "r²SCAN+rVV10", "starting_structure": "a calculated one from the Materials Project"}, "values": {"trapping_energy_eV": 0.0}, "ground_state": {"method": "r²SCAN+rVV10", "program": "our DFT code", "energy_above_hull_meV_per_atom": 0, "magnetic_order": "none"}, "notes_on_the_results": {"notes": ["The supercell has 72 atoms, and its images lie 13.6 Å apart. In that cell, at one mean-value k-point, away from Γ, VASP relaxed five starting distortions with PBEsol, in which none bound the electron, and then the likeliest of them with r²SCAN+rVV10. In r²SCAN+rVV10, at that k-point, the undistorted cell's lowest empty orbital is 55% on Te and 40% on Ge, counting only what lies within spheres about the atoms, which would miss much of it if it is s-like.", "No self-trapped electron was found. Held on and around one Te (one with 3 Ba and 2 Ge neighbours), it costs 0.31 eV more than a free electron at the conduction-band bottom, and is on the verge of spreading out. So the trapping energy is given as 0. A large polaron, wider than the cell, isn't ruled out."]}, "run_times": {"this_property": ["Our DFT code, r²SCAN single point (36 atoms, 8 k-points): 46 s on 4 vCPUs (AMD EPYC).", "Our DFT code, r²SCAN single point (36 atoms, 36 k-points): 34 s on 16 vCPUs (AMD EPYC).", "Our DFT code, r²SCAN single point with band energies, 4 runs (36 atoms, 8 k-points): from 39 s (bands at 14 k-points) to 1.8 min (bands at 53 k-points) on 16 vCPUs (AMD EPYC), summing to 4.3 min.", "Our DFT code, r²SCAN DFPT Γ-point phonons, permittivity and Born charges with their ground state (36 atoms, 24 k-points, further k-points of its own for the field's response): 23 min on 16 vCPUs (Intel Xeon).", "pydefect, finite-size charge corrections: 4 s on 4 vCPUs (AMD EPYC)."]}}